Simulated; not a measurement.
{"formula": "K2HfTiO5", "space_group": "Cmc2_1", "property": "refractive index and optical absorption", "method": {"name": "r²SCAN by independent particles, moved to HSE06's gap, without excitons, local fields, phonons or spin–orbit coupling", "program": "dft", "known_error": "In our tests on 54 crystals with direct gaps over 1.2 eV, it missed the refractive index measured below the gap by 3% on average, while Abbe numbers were about a quarter too high, and absorption near the edge was often only half the measured."}, "notes": ["The onsets share the error of HSE06's gap. In our tests on 35 oxides of early transition metals to which it gave over 4 eV, HSE06's gap was always wider than the measured one, mostly an edge of absorption, by 1.0 eV on average.", "Coordinates of k are in the reciprocal axes of the conventional cell.", "The remaining notes are on the crystal's structure and ground state.", "In a wide-gap oxide of Ti, V, Nb, Ta, Mo or W, the gap in r²SCAN is typically 0 to 15% below the measured edge of absorption, by our tests."], "values": {"refractive_index_at_long_wavelengths": 1.84, "electronic_permittivity": 3.38, "refractive_index_at_589_nm": 1.87, "refractive_index_at_589_nm_by_polarisation": {"along a": 1.86, "along b": 1.88, "along c": 1.87}, "birefringence_at_long_wavelengths": 0.016, "birefringence_at_589_nm": 0.02, "abbe_number": 38, "onset_of_direct_absorption_at_1_per_μm_eV": 5.46, "onset_above_band_gap_eV": 0.08, "onset_of_direct_absorption_at_10_per_μm_eV": 5.66, "direct_absorption_at_589_nm_per_μm": 0, "efficiency_of_an_ideal_solar_cell_0.5_μm_thick_by_direct_absorption_percent": 0.0}, "structure": {"cell": {"a": 3.284, "b": 12.746, "c": 13.012}, "sites": [["K", "4a", 0, 0.0739, 0], ["K", "4a", 0, 0.1694, 0.3837], ["Hf", "4a", 0, 0.2226, 0.6504], ["Ti", "4a", 0, 0.4819, 0.2324], ["O", "4a", 0, 0.0499, 0.6624], ["O", "4a", 0, 0.2753, 0.0489], ["O", "4a", 0, 0.317, 0.2481], ["O", "4a", 0, 0.3755, 0.6833], ["O", "4a", 0, 0.4936, 0.8627]], "relaxed_in": "r²SCAN", "starting_structure": "a calculated one from the Alexandria database"}, "ground_state": {"method": "r²SCAN", "program": "dft", "energy_above_hull_meV_per_atom": 62, "magnetic_order": "none"}, "notes_on_the_results": {"notes": ["Every transition is moved up by 1.32 eV, which makes the least direct gap 5.41 eV, as in HSE06. The band gap in HSE06 is 5.39 eV, and without phonons nothing is absorbed between the two.", "The transition across r²SCAN's least direct gap, at a point near k = (0.12, 0, 0), is weak: its Kane energy 2|p|²/m is 0.03 eV, as a mean over polarisations (0.06 along a, 0.00 along b and 0.03 along c). That is summed over the 2 transitions within about 0.03 eV of the lowest. The first transition at that point whose mean Kane energy is 1 eV or more lies 0.45 eV higher.", "Some polarisation reaches 1 per μm at 5.45 eV, and at 5.67 eV all of them do, a spread of 0.22 eV. By axis, it is first reached at 5.45 eV along a, 5.61 eV along b and 5.45 eV along c.", "Up to 12 eV, the mean ε₂, smoothed by 0.1 eV, has peaks of 2.0 at 5.9 eV, 3.0 at 6.6 eV, 4.9 at 8.1 eV and 3.7 at 9.9 eV."]}, "run_times": {"this_property": ["HSE06 single point with band energies (18 atoms, 20 k-points, bands at 5 k-points): 36 s on 16 vCPUs (Intel Xeon).", "r²SCAN single point with independent-particle optics (18 atoms, 80 k-points, 40-point k-mesh for the optics, 164 bands, k·p interpolation between the k-points): 2.4 min on 4 vCPUs (Intel Xeon).", "r²SCAN single point with independent-particle optics (18 atoms, 80 k-points, 1 k-point for the optics, 53 empty bands): 68 s on 4 vCPUs (Intel Xeon).", "Together these used 24 vCPU-minutes."]}}